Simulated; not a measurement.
{"title": "HF breaking the Si–O back bond of (*O)₃SiBr, on α-cristobalite SiO₂(101) with 4.9 single silanols per nm²", "sort": "cleavage of a back bond", "process": "chemical etching, by neutral molecules or atoms in a vacuum, with no ions, light or solvent", "equation": "(*O)₃SiBr + HF(g) → (*O)₂SiBrF + *OH", "notation": "A star marks an atom that is bound to the rest of the solid, a dot a dangling bond, and (g) one molecule or atom in the gas.", "surface": "α-cristobalite SiO₂(101) with 4.9 single silanols per nm². On the reacting Si atom, Br took the place of OH.", "molecules": ["HF, hydrogen fluoride"], "series": [{"series": "A molecule breaks one of a surface atom's bonds (the proton's relay: none; the surface: α-cristobalite SiO₂(101) with 4.9 single silanols per nm²; the site: 1; the bond: to *O (a back bond); the atom's end groups: Br; the atom's bonds to the solid: 3)", "what_changes": "the etchant", "here": "HF"}, {"series": "A molecule breaks one of a surface atom's bonds (the etchant: HF; the surface: α-cristobalite SiO₂(101) with 4.9 single silanols per nm²; the site: 1; the bond: to *O (a back bond); the atom's end groups: Br; the atom's bonds to the solid: 3)", "what_changes": "the proton's relay", "here": "none"}, {"series": "A molecule breaks one of a surface atom's bonds (the etchant: HF; the proton's relay: none; the surface: α-cristobalite SiO₂(101) with 4.9 single silanols per nm²; the site: 1; the bond: to *O (a back bond); the atom's bonds to the solid: 3)", "what_changes": "the atom's end groups", "here": "Br"}, {"series": "A molecule breaks one of a surface atom's bonds (the etchant: HF; the proton's relay: none; the atom's end groups: Br; the atom's bonds to the solid: 3; the kind of bond: one to the solid)", "what_changes": "the surface and its site", "here": "α-cristobalite SiO₂(101) with 4.9 single silanols per nm²; site 1; (*O)₃SiBr; bond to *O (a back bond)"}], "method": {"slab": "The slab was cut from the bulk crystal, with two sheets of tetrahedra. Its lowest layers are held at the bulk's places, and their cut bonds are capped with H. Its top was annealed with the learned potential PET-MAD-S 1.6, and r²SCAN+rVV10 then chose among several forms. For this record DFT relaxed all but the 40 held atoms of the slab's 111 (Si₃₂H₁₅O₆₃Br), in a periodic cell of 12.86 by 12.86 Å at 99° (1.63 nm²) that is 22.5 Å high. The cell's sides and the held atoms' places were set beforehand, with our DFT code, another plane-wave PAW code.", "dft": "Plane-wave PAW DFT in VASP 6.6.1, with a cutoff of 500 eV, the Γ point alone, Gaussian smearing of 0.01 eV and a dipole correction. Each gas is one molecule in a box, at the same cutoff. The PAW datasets are VASP's Br_GW, F_GW_new, H_GW, O_GW_new and Si, whose projectors are applied in real space on slabs. Structures were converged on r²SCAN+rVV10's own forces, to 0.03 eV/Å unless a doubt says otherwise, by our optimiser, in which a learned potential only chooses the next point. A few later relaxations took BFGS steps instead. Each energy is then a single point from a fresh start, with its total moment held at a whole number. Where a closed shell on a slab had orbitals that polarise easily, or a narrow gap, a start with opposed moments was tried too, and a triplet if that won, if the gap was narrow or, in r²SCAN+rVV10, if one atom had filled and empty levels close together. A molecule with a small gap was tried at other total moments. Other methods began from r²SCAN+rVV10's moments, and on a slab kept an open shell's total. The lowest state is given, and that search can miss a lower one. The values in HSE06-D3(BJ), rev-vdW-DF2 and RPBE are such single points on r²SCAN+rVV10's structures, and not those methods' own minima or saddles. RPBE has no dispersion term, so can put a state that dispersion binds, as it does a large adsorbed molecule, far too high. Short launches in RPBE start each run, seed its spins, and print the charges of r²SCAN+rVV10's orbitals, which they then hold still. Their energies and forces, of which VASP can warn, aren't used. HSE06's exact exchange is on VASP's coarser grid (PRECFOCK = Fast), which by an estimate puts about 1% of such cases off by 0.02 to 0.05 eV, or over 10% of a small value.", "search": "Paths were searched with the potential PET-MAD (PET-MAD-S 1.6, learned from r²SCAN without spin), with D3(BJ) added. From 3 choices of reacting atoms it relaxed 168 poses with the bonds half made, tried to climb from 18 of them to saddles, and drove the bonds from 16 other starts, and found 28 paths, repeats included. 4 of the lowest paths were then tried in DFT. The record gives one that runs downhill from the gas if there is one, and otherwise the lowest, preferring those without side reactions. Each saddle has a negative curvature in DFT, and was followed down on both sides. A lower path, or another reaction altogether, may exist. Any barrier between the gas and the path's start wasn't searched for in DFT. Beside those counts, a second search from 32 new starts, with another learned potential, offered DFT one further path. The path that is given came from it. The lowest product was also sought by a second search, from new starts. DFT also relaxed an adsorbed form that was built from a like step's. That gave the adsorbed complex.", "clusters": "A value “on a cluster” is the slab's in HSE06-D3(BJ), plus the named method's less HSE06-D3(BJ)'s on H6BrFO3Si2, which is cut from each structure around the reacting atoms, with H on its 5 cut bonds. A gas is its own cluster. Those runs are PySCF's, all-electron and scalar-relativistic (X2C), with density fitting and no counterpoise correction. The functionals are in x2c-TZVPPall with added diffuse functions, and the VV10 and rVV10 terms are evaluated on densities that were converged without them. CCSD(T) is on restricted Hartree–Fock orbitals in x2c-TZVPPall, with a frozen core, and without the empty natural orbitals that MP2 and HSE06 hardly fill. MP2 adds those orbitals and the step to x2c-QZVPPall with diffuse functions, without extrapolating. Whatever the cluster leaves out, such as most of a molecule's binding by dispersion, stays the hybrid's. As a test of the cut, the change from r²SCAN+rVV10 to HSE06-D3(BJ) in the reaction energy differs by 0.08 eV between cluster and slab, or 13% of that value. In six steps of deposition, ωB97M-V's values on a cluster lay a mean 0.07 eV (6%) from its values on the whole slab in our DFT code, mostly binding more, and 0.19 eV (25%) for one adsorption.", "zero_point_terms": "They are harmonic, from the vibrations of 8 atoms at and around the reacting bonds, with all the others held. DFT's are from central differences of 0.03 Å, which soften the turning of an X–H, so that a free H₂'s or HF's reads up to about 200i cm⁻¹. "}, "known_errors": ["Where 17 saddles from the same search were set against experiments, mostly for small molecules on silicon and metals, r²SCAN+rVV10's energy from the gas was off by 0.38 eV on average (70% of their mean size), and too low in 16. Against seven measured activation energies of eliminations from silanes, halodisilanes and germanes in the gas, r²SCAN+rVV10 with zero-point terms was off by 0.18 eV on average (8%), and missed our mark on the changes between like reactions (0.28 eV off, or about 100% of their mean size). On those molecules ωB97M-V (7%) and CCSD(T) (5%) met our marks. The highest step of one atom's removal didn't predict the measured activation energies of eight whole etches of Si and SiO₂, and missed our mark. Three of those, all by halogens or their atoms, had a stage for which no path to a stable product was found, and the other five were off by 0.8 eV on average (about 80%). These checks, and any counts of repeated searches, are from calculations in our DFT code, another code. The quickest 26 of 28 steps that were searched afresh in both codes had the same sort of outcome, though in one a search found only a part of the path. Their r²SCAN+rVV10 barriers and other energies differed by a mean 0.018 eV (under 2%), and by at most 0.05 eV but for two reaction energies (0.13 and 0.28 eV), whose searches probably found different products. The other 2 weren't compared.", "In a random 44 steps with a whole barrier, a harder search from another seed moved that by a mean 0.04 eV (3%), and lowered no highest saddle by over 0.05 eV, but in two it found only a barrier 0.3 or 0.5 eV (5 or 48%) higher. Of eight with a partial or stray path, it lowered one by 1.05 eV (75% of those barriers' mean). Of 11 with no barrier, it gave a saddle in one. ", "Energies are electronic ones, extrapolated to no smearing, with no zero-point, thermal or entropy terms and no spin–orbit coupling. They hold for this slab and coverage, and the slab's size wasn't varied for this case."], "reacting_bonds": {"mechanism_searched": "The reacting Si atom gains F, and the O atom from which it parts gains H.", "site_and_mechanism": "directly", "bonds_to_form": ["Si81–F112", "O85–H113"], "bonds_to_break": ["F112–H113", "Si81–O85"]}, "outcome": "Two saddles were found on the path.", "values": [{"quantity": "barrier", "definition": "The energy of saddle 1 less that of the adsorbed complex. It's the path's largest rise from a minimum to a later saddle. The path itself starts 0.30 eV above the latter, and no barrier between those two was calculated. Each method takes its own largest such value, among the sound states that it calculated, so in RPBE it's from the adsorbed complex to saddle 2.", "eV": {"r²SCAN+rVV10": 1.66, "CCSD(T) on a cluster": null, "HSE06-D3(BJ)": 1.74, "rev-vdW-DF2": 1.58, "RPBE": 1.8, "ωB97M-V on a cluster": null}, "agreement": "The slab's 3 methods with dispersion span 0.16 eV, or 10% of r²SCAN+rVV10's value.", "zero_point_term_to_add_eV": {"r²SCAN+rVV10": -0.07}}, {"quantity": "saddle's energy from the gas", "definition": "The energy of saddle 1 less that of the reactants apart. It's negative where the saddle lies below the gas's level. Each method takes its own largest such value, among the sound states that it calculated, so in RPBE it's from the reactants apart to saddle 2.", "eV": {"r²SCAN+rVV10": 0.94, "CCSD(T) on a cluster": 1.2, "HSE06-D3(BJ)": 1.06, "rev-vdW-DF2": 0.93, "RPBE": 1.4, "ωB97M-V on a cluster": 1.07}, "agreement": "The slab's 3 methods with dispersion agree on the sign, and span 0.13 eV, or 14% of r²SCAN+rVV10's value. RPBE, without dispersion, has the same sign as r²SCAN+rVV10.", "zero_point_term_to_add_eV": {"r²SCAN+rVV10": 0.01}}, {"quantity": "reverse barrier", "definition": "The energy of saddle 1 less that of the path's end. It's the largest such rise on the way back from the path's end. Each method takes its own largest such value, among the sound states that it calculated, so in RPBE it's from the path's end to saddle 2.", "eV": {"r²SCAN+rVV10": 0.34, "CCSD(T) on a cluster": 0.41, "HSE06-D3(BJ)": 0.3, "rev-vdW-DF2": 0.19, "RPBE": 0.06, "ωB97M-V on a cluster": 0.32}, "agreement": "The slab's 3 methods with dispersion span 0.15 eV, or 44% of r²SCAN+rVV10's value.", "zero_point_term_to_add_eV": {"r²SCAN+rVV10": -0.09}}, {"quantity": "largest rise", "definition": "Each method's own largest rise from one state to a later one, between the reactants and the products, among the states that it calculated. In r²SCAN+rVV10 it's from the adsorbed complex to saddle 1.", "eV": {"r²SCAN+rVV10": 1.66, "CCSD(T) on a cluster": null, "HSE06-D3(BJ)": 1.74, "rev-vdW-DF2": 1.58, "RPBE": 1.8, "ωB97M-V on a cluster": null}, "agreement": "The slab's 3 methods with dispersion span 0.16 eV, or 10% of r²SCAN+rVV10's value.", "zero_point_term_to_add_eV": {"r²SCAN+rVV10": -0.07}}, {"quantity": "adsorption energy", "definition": "The energy of the adsorbed complex less that of the reactants apart. It's negative where the gas binds, before it reacts. Only places near the reacting sites were searched.", "eV": {"r²SCAN+rVV10": -0.72, "CCSD(T) on a cluster": null, "HSE06-D3(BJ)": -0.68, "rev-vdW-DF2": -0.65, "RPBE": -0.4, "ωB97M-V on a cluster": null}, "agreement": "The slab's 3 methods with dispersion agree on the sign, and span 0.07 eV, or 10% of r²SCAN+rVV10's value. RPBE, without dispersion, has the same sign as r²SCAN+rVV10.", "zero_point_term_to_add_eV": {"r²SCAN+rVV10": 0.08}}, {"quantity": "reaction energy", "definition": "The energy of the path's end less that of the reactants apart. It's negative where the step releases energy. The product is the minimum in which this path ends, and may not be the lowest.", "eV": {"r²SCAN+rVV10": 0.6, "CCSD(T) on a cluster": 0.79, "HSE06-D3(BJ)": 0.76, "rev-vdW-DF2": 0.74, "RPBE": 1.34, "ωB97M-V on a cluster": 0.75}, "agreement": "The slab's 3 methods with dispersion agree on the sign, and span 0.16 eV, or 27% of r²SCAN+rVV10's value. RPBE, without dispersion, has the same sign as r²SCAN+rVV10.", "zero_point_term_to_add_eV": {"r²SCAN+rVV10": 0.1}}, {"quantity": "reaction energy to the lowest product found", "definition": "The same equation's energy, to the lowest product of a separate search over sites and conformers, which a learned potential proposed and DFT relaxed. No path to that product was calculated. This case's series take this value. Its route or site: directly. In it O57 is bonded to H113 and Si53; Si81 is bonded to F112, O78, O85 and Br111; F112 is bonded to Si81; H113 is bonded to O57.", "eV": {"r²SCAN+rVV10": -0.45, "HSE06-D3(BJ)": -0.3, "rev-vdW-DF2": -0.34, "RPBE": -0.08}, "agreement": "The slab's 3 methods with dispersion agree on the sign, and span 0.15 eV, or 33% of r²SCAN+rVV10's value. RPBE, without dispersion, has the same sign as r²SCAN+rVV10."}], "rate_constants": {"about": "log₁₀ of rates in s⁻¹ over one saddle at one site, by harmonic transition-state theory. Each takes its method's energies, and r²SCAN+rVV10's quantum vibrations of the atoms that the zero-point terms cover, with those under 50 cm⁻¹ raised to that. The spread is that of the methods with dispersion. It isn't the whole error, since tunnelling, other paths, anharmonic motion and the other atoms' entropy are left out. None is given where a barrier is too low for the theory, or from a molecule that the method binds by under 3kT. They haven't been checked against measurements, and aren't rates of growth or etching.", "tables": [{"of": "From the gas over saddle 1. It's for a free site and an ideal gas at 1 Torr, and holds while adsorbed molecules mostly desorb again. None is given where they would mostly fill the site. In RPBE another of the path's rises is larger, so there the step can be slower than this.", "rates": [{"celsius": 25, "log10_per_second": {"r²SCAN+rVV10": null, "CCSD(T) on a cluster": null, "HSE06-D3(BJ)": null, "rev-vdW-DF2": -13.2, "RPBE": -20.5, "ωB97M-V on a cluster": null}}, {"celsius": 250, "log10_per_second": {"r²SCAN+rVV10": -6.7, "CCSD(T) on a cluster": -9.2, "HSE06-D3(BJ)": -7.9, "rev-vdW-DF2": -6.6, "RPBE": -10.7, "ωB97M-V on a cluster": -7.9}, "spread_in_decades": 2.6}, {"celsius": 600, "log10_per_second": {"r²SCAN+rVV10": -3.1, "CCSD(T) on a cluster": -4.6, "HSE06-D3(BJ)": -3.8, "rev-vdW-DF2": -3.0, "RPBE": -5.5, "ωB97M-V on a cluster": -3.8}, "spread_in_decades": 1.6}]}, {"of": "From the adsorbed complex over saddle 1. The molecule can desorb instead, so this doesn't rank gases by how readily they react. In RPBE another of the path's rises is larger, so there the step can be slower than this.", "rates": [{"celsius": 25, "log10_per_second": {"r²SCAN+rVV10": -14.5, "HSE06-D3(BJ)": -15.9, "rev-vdW-DF2": -13.1, "RPBE": -16.3}, "spread_in_decades": 2.8}, {"celsius": 250, "log10_per_second": {"r²SCAN+rVV10": -2.9, "HSE06-D3(BJ)": -3.7, "rev-vdW-DF2": -2.1, "RPBE": -3.9}, "spread_in_decades": 1.6}, {"celsius": 600, "log10_per_second": {"r²SCAN+rVV10": 3.3, "HSE06-D3(BJ)": 2.8, "rev-vdW-DF2": 3.7, "RPBE": 2.7}, "spread_in_decades": 0.9}]}, {"of": "Backwards from the path's end over saddle 1.", "rates": [{"celsius": 25, "log10_per_second": {"r²SCAN+rVV10": 8.3, "CCSD(T) on a cluster": 7.0, "HSE06-D3(BJ)": 8.9, "rev-vdW-DF2": 10.8, "RPBE": null, "ωB97M-V on a cluster": 8.7}, "spread_in_decades": 3.8}, {"celsius": 250, "log10_per_second": {"r²SCAN+rVV10": 10.1, "CCSD(T) on a cluster": 9.4, "HSE06-D3(BJ)": 10.4, "rev-vdW-DF2": 11.5, "RPBE": null, "ωB97M-V on a cluster": 10.3}, "spread_in_decades": 2.1}, {"celsius": 600, "log10_per_second": {"r²SCAN+rVV10": 11.0, "CCSD(T) on a cluster": 10.6, "HSE06-D3(BJ)": 11.2, "rev-vdW-DF2": 11.9, "RPBE": null, "ωB97M-V on a cluster": 11.2}, "spread_in_decades": 1.3}]}]}, "notes": ["CCSD(T) on a cluster gave no energy for the adsorbed complex. That calculation wasn't run.", "ωB97M-V on a cluster gave no energy for the adsorbed complex. That calculation wasn't run."], "states": {"about": "All of these are r²SCAN+rVV10's, unless a key names another method. An atom's number is its place in the cell, and a bonded neighbour is any atom within about 1.3 times the sum of the covalent radii, which at a saddle can be a mere contact. Energies count from the surface before the step, with any arriving gas far away. An imaginary wavenumber is from DFT's curvature along a direction that the optimiser's model gave, so its size is roughly a lower limit. Stiff vibrations are the harmonic ones above 1300 cm⁻¹, of the atoms around the reacting bonds alone. A slab's gap and edges are those of the whole thin slab at its k-points, surface states and underside included, so they aren't the material's own. Where a molecule has no bound empty level, its LUMO is a state of its box. The dipole is the whole cell's, and is positive where its positive end is on top. Bader's charges are from VASP's smooth valence density, in basins that critic2 found, and in tests lay up to 0.23 e from those of our DFT code (about 6% of Si's, and 10% of H's). ", "in_order": [{"state": "the surface before the step", "is": "a minimum", "lengths_Å": {"Si81–O85": 1.61}, "bonded_neighbours_Å": {"Si81": "O85 1.61, O78 1.61, O57 1.61, Br111 2.21", "O85": "Si81 1.61, Si61 1.62"}, "bader_charges_e": {"Si81": 3.14, "O85": -1.62}, "gap_eV": {"r²SCAN+rVV10": 6.38, "HSE06-D3(BJ)": 7.19}, "band_edges_from_the_vacuum_eV": {"r²SCAN+rVV10": {"highest_filled": -7.97, "lowest_empty": -1.59}, "HSE06-D3(BJ)": {"highest_filled": -8.63, "lowest_empty": -1.44}}, "dipole_e_Å": -0.13, "angles_deg": {"Si81–O85–Si61": 141}}, {"state": "the arriving gas", "is": "a molecule of HF", "lengths_Å": {"F112–H113": 0.92}, "stiff_vibrations_per_cm": [4055], "bonded_neighbours_Å": {"F112": "H113 0.92", "H113": "F112 0.92"}, "bader_charges_e": {"F112": -0.77, "H113": 0.77}, "homo_lumo_gap_eV": {"r²SCAN+rVV10": 9.72, "HSE06-D3(BJ)": 10.73}}, {"state": "the adsorbed complex", "is": "a minimum off the path, the lowest that was found with the gas whole, which may lie at another site", "energy_eV": -0.72, "lengths_Å": {"F112–H113": 0.97, "H113–O100": 1.53, "F112–H110": 1.79}, "stiff_vibrations_per_cm": [2999], "bonded_neighbours_Å": {"O100": "H104 0.97, Si76 1.65", "H110": "O107 0.97", "F112": "H113 0.97", "H113": "F112 0.97"}, "bader_charges_e": {"O100": -1.47, "H110": 0.7, "F112": -0.8, "H113": 0.76, "sum over the atoms from the gas": -0.04}, "gap_eV": {"r²SCAN+rVV10": 6.39, "HSE06-D3(BJ)": 7.23}, "dipole_e_Å": -0.2}, {"state": "the path's start", "is": "a minimum", "energy_eV": -0.42, "lengths_Å": {"Si81–F112": 3.65, "O85–H113": 1.76, "F112–H113": 0.94, "Si81–O85": 1.63}}, {"state": "saddle 1", "is": "a saddle", "energy_eV": 0.94, "lengths_Å": {"Si81–F112": 1.91, "O85–H113": 1.12, "F112–H113": 1.25, "Si81–O85": 1.76}, "angles_deg": {"H113–F112–Si81": 75, "O85–Si81–F112": 71, "F112–H113–O85": 130, "Si81–O85–H113": 84}, "imaginary_wavenumber_per_cm": 564, "stiff_vibrations_per_cm": [2086], "bonded_neighbours_Å": {"Si81": "O78 1.61, O57 1.66, O85 1.76, F112 1.91, Br111 2.24", "O85": "H113 1.12, Si61 1.67, Si81 1.76", "F112": "H113 1.25, Si81 1.91", "H113": "O85 1.12, F112 1.25"}, "bader_charges_e": {"Si81": 3.13, "O85": -1.55, "F112": -0.8, "H113": 0.7, "sum over the atoms from the gas": -0.11}, "gap_eV": {"r²SCAN+rVV10": 5.75, "HSE06-D3(BJ)": 6.57}, "dipole_e_Å": -0.15}, {"state": "intermediate 1", "is": "a minimum", "energy_eV": 0.69, "lengths_Å": {"Si81–F112": 1.66, "O85–H113": 0.97, "F112–H113": 1.82, "Si81–O85": 1.91}}, {"state": "saddle 2", "is": "a saddle", "energy_eV": 0.75, "lengths_Å": {"Si81–F112": 1.61, "O85–H113": 0.96, "F112–H113": 1.9, "Si81–O85": 2.29}, "angles_deg": {"H113–F112–Si81": 94, "O85–Si81–F112": 69, "F112–H113–O85": 101, "Si81–O85–H113": 96}, "stiff_vibrations_per_cm": [3775], "bonded_neighbours_Å": {"Si81": "F112 1.61, O78 1.62, O57 1.62, Br111 2.26", "O85": "H113 0.96, Si61 1.63", "F112": "Si81 1.61", "H113": "O85 0.96"}, "bader_charges_e": {"Si81": 3.13, "O85": -1.48, "F112": -0.85, "H113": 0.69, "sum over the atoms from the gas": -0.16}, "gap_eV": {"r²SCAN+rVV10": 5.65, "HSE06-D3(BJ)": 6.44}, "dipole_e_Å": -0.11}, {"state": "the path's end", "is": "a minimum", "energy_eV": 0.6, "lengths_Å": {"Si81–F112": 1.59, "O85–H113": 0.96, "F112–H113": 1.69, "Si81–O85": 3.42}, "stiff_vibrations_per_cm": [3830], "bonded_neighbours_Å": {"Si81": "F112 1.59, O57 1.60, O78 1.61, Br111 2.21", "O85": "H113 0.96, Si61 1.61", "F112": "Si81 1.59", "H113": "O85 0.96"}, "bader_charges_e": {"Si81": 3.12, "O85": -1.48, "F112": -0.84, "H113": 0.69, "sum over the atoms from the gas": -0.15}, "gap_eV": {"r²SCAN+rVV10": 6.43, "HSE06-D3(BJ)": 7.27}, "dipole_e_Å": 0.01}]}, "structures": {"about": "Positions in Å of the reacting groups and the atoms that hold them, with the vacuum along +z. The minima and saddles are r²SCAN+rVV10's. The slab is periodic in its plane, so two bonded atoms may be printed a cell apart.", "the path's start": "O57 5.34 11.17 11.67; Si61 7.41 14.08 11.84; O78 3.74 13.11 12.40; Si81 5.10 12.32 12.76; O85 6.33 13.38 12.86; Br111 4.86 11.48 14.78; F112 6.05 15.12 14.91; H113 6.17 14.44 14.26", "saddle 1": "O57 5.42 11.37 11.71; Si61 7.50 14.10 11.80; O78 3.69 13.12 12.42; Si81 5.01 12.37 12.97; O85 6.46 13.38 12.88; Br111 4.69 10.82 14.55; F112 4.99 13.61 14.43; H113 6.03 13.87 13.79", "saddle 2": "O57 5.47 11.33 11.87; Si61 7.51 14.21 11.76; O78 3.61 13.01 12.55; Si81 4.77 12.05 13.14; O85 6.34 13.68 12.76; Br111 3.95 10.31 14.32; F112 5.28 12.69 14.53; H113 6.42 13.95 13.68", "the path's end": "O57 4.97 10.63 11.75; Si61 7.55 14.44 11.78; O78 3.61 12.71 12.49; Si81 4.57 11.53 13.02; O85 6.53 14.34 13.01; Br111 3.73 10.54 14.81; F112 5.91 12.01 13.71; H113 6.55 13.57 13.59"}, "run_times": ["search for the lowest product with the learned potential PET-MAD and D3(BJ) (113 atoms): 691 s on 16 vCPUs (Intel Xeon).", "search for the step's paths with the learned potential PET-MAD and D3(BJ) (113 atoms): 2,144 s on 16 vCPUs (AMD EPYC).", "starts for a second search with the learned potential PET-MAD and D3(BJ) (113 atoms): 361 s on 8 vCPUs (AMD EPYC).", "searches for saddles and their ends with a learned potential, and not DFT (113 atoms): 56 s on one shared H100.", "single points on a second search's paths with the learned potential PET-MAD and D3(BJ) (113 atoms): 128 s on 4 vCPUs (AMD EPYC).", "first guesses at the step's saddles with the learned potential PET-MAD and D3(BJ) (113 atoms): 417 s on 16 vCPUs (AMD EPYC).", "relaxations with a learned potential, and not DFT (113 atoms): 41 s on one shared H100.", "checks of the proposed structures with the learned potential PET-MAD and D3(BJ) (113 atoms): 25 s on 8 vCPUs (AMD EPYC).", "single points of a molecule or a capped cluster in HSE06-D3(BJ), ωB97M-V, r²SCAN+rVV10, in a triple-zeta basis, in PySCF, 5 runs (2 to 13 atoms): 10 to 91 s each on 8 vCPUs (AMD EPYC).", "CCSD(T) of a molecule or a capped cluster in a triple-zeta basis, with MP2 in a quadruple-zeta one, in PySCF, 4 runs (11 to 13 atoms): 180 to 433 s each on 16 vCPUs (AMD EPYC, Intel Xeon).", "CCSD(T) of a molecule or a capped cluster in a triple-zeta basis, with MP2 in a quadruple-zeta one, in PySCF (2 atoms): 10 s on 8 vCPUs (AMD EPYC)."]}